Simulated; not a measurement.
{"formula": "MgHf2Zn3", "space_group": "P4/mmm", "property": "Bader charges", "method": {"name": "r²SCAN, with Bader's analysis of the density", "program": "our DFT code", "known_error": "In our tests on over 100 crystals, our DFT code's and VASP's mean charges of an element differed by 0.01 e in the median, and by about 0.3 e at most, in perchlorates, where our DFT code's match a calculation with all the electrons."}, "notes": ["Sites are numbered by element in the order of the structure's list, and are given only where an element's atoms differ by 0.05 e or more.", "A Bader charge is not an oxidation state: in a salt it's usually smaller, and in an alloy it also counts how the atoms share the space.", "Our own script averages the atoms' charges, and gives any maximum of the density on a bond between two like atoms of a non-metal or metalloid to those atoms.", "Electrons between the atoms, as in an electride, count as an atom's unless the density has a maximum there.", "The values leave out spin–orbit coupling."], "values": {"mean_charges_e": {"Mg": 1.53, "Hf": 1.0, "Zn": -1.17}, "charges_of_unlike_sites_e": {"Zn1": -1.0, "Zn2": -1.26}, "mean_basin_volumes_Å3": {"Mg": 6.3, "Hf": 16.8, "Zn": 21.7}}, "structure": {"cell": {"a": 3.06, "c": 11.201}, "sites": [["Mg", "1a", 0, 0, 0], ["Hf", "2g", 0, 0, 0.3301], ["Zn", "1d", 0.5, 0.5, 0.5], ["Zn", "2h", 0.5, 0.5, 0.161]], "relaxed_in": "r²SCAN", "starting_structure": "a calculated one from the Alexandria database"}, "ground_state": {"method": "r²SCAN", "program": "our DFT code", "energy_above_hull_meV_per_atom": 57, "magnetic_order": "none"}, "run_times": {"this_property": ["Our DFT code, r²SCAN single point with Bader charges (6 atoms, 768 k-points): 19 s on 4 vCPUs (AMD EPYC)."]}}